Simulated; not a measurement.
{"formula": "C18H15NO2", "space_group": "P-1", "property": "effective masses", "method": {"name": "r²SCAN+rVV10 without spin–orbit coupling or phonons, as the bare bands' conductivity masses, averaged over each edge's carriers at 300 K", "program": "The DFT code and BoltzTraP2 26.3.1"}, "notes": ["A carrier's mass is the harmonic mean over directions.", "The distance to the next band is the least at one k-point, among the states within 0.1 eV of the edge.", "Coordinates of k are in the reciprocal axes of the conventional cell.", "The remaining notes are on the crystal's structure and ground state.", "In a crystal of molecules, the gap in r²SCAN+rVV10 was typically 35 to 45% narrower than by G₀W₀ in our tests."], "caution": "Some of these results are doubtful; see the notes after them.", "structure": {"cell": {"a": 8.773, "b": 9.268, "c": 9.776, "alpha": 116.65, "beta": 105.46, "gamma": 98.73}, "sites": [["C", "2i", 0.0159, 0.1398, 0.236], ["C", "2i", 0.0616, 0.1435, 0.7879], ["C", "2i", 0.0615, 0.0107, 0.2467], ["C", "2i", 0.0804, 0.3039, 0.916], ["C", "2i", 0.0783, 0.445, 0.3375], ["C", "2i", 0.134, 0.3017, 0.2874], ["C", "2i", 0.1565, 0.1319, 0.6916], ["C", "2i", 0.1653, 0.8745, 0.8226], ["C", "2i", 0.193, 0.4488, 0.9483], ["C", "2i", 0.1767, 0.6037, 0.3851], ["C", "2i", 0.2337, 0.0059, 0.303], ["C", "2i", 0.2676, 0.2774, 0.723], ["C", "2i", 0.2871, 0.4368, 0.8517], ["C", "2i", 0.2948, 0.3241, 0.2825], ["C", "2i", 0.3365, 0.6251, 0.3834], ["C", "2i", 0.3768, 0.1923, 0.2221], ["C", "2i", 0.3923, 0.4856, 0.3305], ["C", "2i", 0.4688, 0.9593, 0.2215], ["H", "2i", 0.0083, 0.3155, 0.9928], ["H", "2i", 0.046, 0.5687, 0.6617], ["H", "2i", 0.1425, 0.0091, 0.5901], ["H", "2i", 0.1276, 0.7098, 0.4194], ["H", "2i", 0.1912, 0.8204, 0.9018], ["H", "2i", 0.2039, 0.8043, 0.7207], ["H", "2i", 0.2075, 0.5712, 0.0507], ["H", "2i", 0.2443, 1.0059, 0.8903], ["H", "2i", 0.3397, 0.2645, 0.646], ["H", "2i", 0.3748, 0.5502, 0.8769], ["H", "2i", 0.4134, 0.7488, 0.419], ["H", "2i", 0.4197, 0.8408, 0.2153], ["H", "2i", 0.4122, 0.9683, 0.6739], ["H", "2i", 0.4866, 0.9357, 0.1083], ["H", "2i", 0.4857, 0.5029, 0.676], ["O", "2i", 0.2712, 0.9376, 0.3831], ["O", "2i", 0.4836, 0.2131, 0.1676], ["N", "2i", 0.3484, 0.0535, 0.2429]], "relaxed_in": "r²SCAN+rVV10", "starting_structure": "a measured one from the Crystallography Open Database"}, "values": {"electron_mass_mₑ": 8.7, "electron_masses_by_direction_mₑ": {"at 8° from the normal to the ac plane": 5.2, "at 11° from [101]": 9.4, "at 13° from [10−1]": 20}, "electron_density_of_states_mass_mₑ": 9.5, "effective_density_of_conduction_states_at_300_K_per_cm3": 7.4e+20, "conduction_bottom_at": "near k = (−0.28, 0.12, 0.23)", "distance_to_the_next_conduction_band_eV": 0.0, "hole_mass_mₑ": 12, "hole_masses_by_direction_mₑ": {"at 19° from [111]": 5.2, "at 14° from c": 24, "at 17° from [1−1−1]": 49}, "hole_density_of_states_mass_mₑ": 12, "effective_density_of_valence_states_at_300_K_per_cm3": 9.8e+20, "valence_top_at": "near k = (−0.17, 0.37, 0.21)", "distance_to_the_next_valence_band_eV": 0.02}, "ground_state": {"method": "r²SCAN+rVV10", "program": "dft", "energy_above_hull_meV_per_atom": 191, "magnetic_order": "none"}, "notes_on_the_results": {"notes": ["HSE06 puts the conduction bottom at zone-boundary point k = (0.5, 0, −0.5), so the electrons' masses may differ from these."], "on_the_method": {"known_error": "We have no test on crystals of molecules or on bands as narrow as its electrons' and holes', whose masses depend strongly on the functional, and whose real carriers often hop as small polarons."}}, "run_times": {"this_property": ["r²SCAN+rVV10 single point with band energies, 6 runs (72 atoms, 18 k-points): from 6 s (bands at 2 k-points) to 2.7 min (bands at 320 k-points) on 16 vCPUs, summing to 5.8 min.", "BoltzTraP2, band interpolation and Boltzmann transport (72 atoms, 9 bands, 403 irreducible k-points): 5 s on 4 vCPUs (AMD EPYC).", "Together these used 93 vCPU-minutes."]}}